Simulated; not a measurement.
{"formula": "Cs4BiPa3O12", "space_group": "Im-3m", "property": "spin–orbit splittings at the band edges", "method": {"name": "r²SCAN with spin–orbit coupling", "program": "dft", "known_error": "In our tests on 11 semiconductors with no atom heavier than tellurium, r²SCAN's split-off energies were typically 5% under the measured ones (in Carrier and Wei, arXiv:cond-mat/0403409), while its gaps are usually too narrow, and its spin splittings have had only one test against measurement (Sakano et al., arXiv:1205.3005)."}, "notes": ["The bands, and so the gap, were made self-consistent with spin–orbit coupling, with no atom moved.", "The crystal has an inversion, which with time reversal keeps every level twofold, so no band's spins are split.", "The remaining notes are on the crystal's structure and ground state.", "Few compounds of Pa have been made, so a missing competing phase is likelier than usual.", "The ground state's two gaps alone don't show whether spin–orbit coupling has inverted the bands.", "Where empty 5f levels set the gap, that in r²SCAN can be far narrower than a hybrid functional's, and we haven't tested it against measurement.", "With spin–orbit coupling a gap in r²SCAN is usually too narrow, unless the bands are inverted, so it needn't be nearer the real one than the gap without."], "values": {"r²SCAN_gap_without_the_coupling_eV": 1.36, "r²SCAN_gap_with_the_coupling_eV": 1.1, "valence_top_at": "Γ", "conduction_bottom_at": "Γ", "valence_spin_splitting_meV": 0, "valence_spin_splitting_coefficient_α_eV_Å": 0, "conduction_spin_splitting_meV": 0, "conduction_spin_splitting_coefficient_α_eV_Å": 0}, "structure": {"cell": {"a": 8.792}, "sites": [["Cs", "8c", 0.25, 0.25, 0.25], ["Bi", "2a", 0, 0, 0], ["Pa", "6b", 0, 0.5, 0.5], ["O", "12d", 0.25, 0, 0.5], ["O", "12e", 0.2483, 0, 0]], "relaxed_in": "r²SCAN", "starting_structure": "a calculated one from the Alexandria database"}, "ground_state": {"method": "r²SCAN", "program": "dft", "energy_above_hull_meV_per_atom": 19, "magnetic_order": "none"}, "notes_on_the_results": {"notes": ["Without the coupling, the valence edge at Γ is a threefold level. With it, the second pair of levels there lies under 1 meV lower than the first, and the third 446 meV lower. The closest fit to one threefold level has a split-off energy of 446 meV. That doesn't count as a value, since without the coupling another level lies only 137 meV beyond it, and may be among those pairs.", "Without the coupling, the conduction edge isn't a threefold level that lies clear of the other bands, so it gets no split-off energy."]}, "run_times": {"this_property": ["r²SCAN+SOC single point with band energies (20 atoms, 3×3×3 k-mesh, with a search for the band edges over many further k-points): 8 s on 16 vCPUs (AMD EPYC)."]}}